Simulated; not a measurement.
{"formula": "CoInGaO4", "space_group": "Imma", "property": "lattice thermal conductivity", "of": {"temperature_K": 300}, "method": {"name": "the phonons' Boltzmann equation with three-phonon, four-phonon and isotope scattering but none by spins, and wave-like tunnelling between branches, on forces from r²SCAN+U", "program": "The DFT code, phono3py 4.13 and FourPhonon 1.3, with our own scripts for the force constants", "known_error": "In our test of r²SCAN near 300 K on 44 crystals that are bonded in three dimensions, it lay typically 13% above single crystals' measured values and 50% above polycrystals', and one in ten was off by a factor of 2. None of those was a metal or a magnet, or held hydrogen."}, "notes": ["The conductivity is a mean over directions, for the perfect lattice as it is at 0 K, whether or not that survives to this temperature.", "The force constants were fitted to the forces in 50 randomly displaced supercells, with Born charges found by perturbation theory with PBEsol+U, on the crystal as relaxed in that, with a U of 3.32 eV on Co.", "The forces are those of the antiferromagnetic state that was calculated, at 0 K. Heat that the spins carry is left out, and so is their scattering of phonons. That scattering would lower the lattice's part, above all where the spins are disordered. In our test at 300 K, MnF₂, MnO and MnTe, and NiO and Fe₂O₃ with a U, came out at 0.7 to 1.4 times their measured conductivities, but Cr₂O₃ at 3.4 times.", "The strongest bonds set the cubic forces' share, which says little of a loosely held atom.", "The carriers' medians are weighted by the heat that each mode carries, and that of the free path needn't be the product of the other two. These medians follow whichever modes still carry the heat, so more scattering can raise them.", "Branches are counted from the lowest at each wavevector.", "The phonons' mesh has 630 wavevectors, and a listed mode's share of the heat is that of all its equivalent wavevectors together. The modes nearest Γ also stand for the longer waves that the mesh misses, so their shares, and those of the lowest frequencies, depend on the mesh.", "Tunnelling between branches is in the conductivity, and is left out of the shares of the heat and of the medians.", "The crystal is taken as perfectly ordered, and any mixing of its elements on one kind of site, as in a solid solution, would usually lower the conductivity, and greatly if their masses differ widely.", "The heat capacity and the diffusivity too are the vibrations' alone.", "Wavevectors q are in the reciprocal axes of the conventional cell.", "The remaining notes are on the crystal's structure and ground state.", "In our tests on oxides, the gap in r²SCAN with a U missed measured ones by 0.5 eV on average, and was about as often too wide as too narrow.", "r²SCAN+U can choose the wrong magnetic order, or give one to a crystal that really has none."], "caution": "Some of these results are doubtful; see the notes after them.", "structure": {"cell": {"a": 5.998, "b": 6.188, "c": 8.599}, "sites": [["Co", "4c", 0.25, 0.25, 0.25], ["In", "4a", 0, 0, 0], ["Ga", "4e", 0, 0.25, 0.6299], ["O", "8h", 0, 0.0053, 0.2506], ["O", "8i", 0.2498, 0.25, 0.0022]], "relaxed_in": "r²SCAN+U (U = 2.3 eV on Co)", "starting_structure": "a calculated one from the Alexandria database"}, "values": {"conductivity_W_per_m_K": 22, "conductivity_by_axis_W_per_m_K": {"a": 22, "b": 22, "c": 22}, "isotopically_pure_conductivity_W_per_m_K": 22, "conductivity_in_100_nm_grains_W_per_m_K": 9.0, "conductivity_by_axis_within_one_100_nm_grain_W_per_m_K": {"a": 8.8, "b": 9.9, "c": 8.1}, "frequency_below_which_heat_is_carried_in_100_nm_grains_cm-1": {"50%": 95, "90%": 230}, "percent_of_heat_by_the_lowest_three_branches_in_100_nm_grains": 63, "lattice_thermal_diffusivity_mm2_per_s": 7.7, "isochoric_heat_capacity_MJ_per_m3_K": 2.84, "heat_carriers": {"median_free_path_nm": 180, "median_speed_km_per_s": 3.4, "median_lifetime_ps": 46, "percent_of_heat_capacity_that_carries_half_the_heat": 0.51}, "frequency_below_which_heat_is_carried_cm-1": {"50%": 64, "90%": 149}, "percent_of_heat_by_frequency_cm-1": {"0 to 50": 38, "50 to 75": 25, "75 to 100": 15, "100 to 125": 9, "125 to 150": 3, "150 to 175": 3, "175 to 200": 2, "200 to 225": 1, "over 225": 4}, "percent_of_heat_by_branch": {"1": 23, "2": 37, "3": 22, "4": 3, "5": 1, "6": 4, "7 to 42": 10}, "modes_that_carry_the_most_heat": [{"branch": 3, "at": "q = (1/9, 0, 0)", "equivalent_wavevectors": 2, "frequency_cm-1": 41, "speed_km_per_s": 6.5, "lifetime_ps": 160, "percent_of_heat": 3.9}, {"branch": 2, "at": "q = (0, 0, 1/5)", "equivalent_wavevectors": 2, "frequency_cm-1": 28, "speed_km_per_s": 3.5, "lifetime_ps": 380, "percent_of_heat": 3.6}, {"branch": 2, "at": "q = (1/9, 1/7, 1/5)", "equivalent_wavevectors": 8, "frequency_cm-1": 45, "speed_km_per_s": 3.5, "lifetime_ps": 130, "percent_of_heat": 3.5}, {"branch": 1, "at": "q = (0, 0, 1/5)", "equivalent_wavevectors": 2, "frequency_cm-1": 27, "speed_km_per_s": 3.4, "lifetime_ps": 350, "percent_of_heat": 3.0}, {"branch": 2, "at": "q = (1/9, 1/7, 0)", "equivalent_wavevectors": 4, "frequency_cm-1": 36, "speed_km_per_s": 3.5, "lifetime_ps": 200, "percent_of_heat": 3.0}, {"branch": 1, "at": "q = (1/9, 1/7, 0)", "equivalent_wavevectors": 4, "frequency_cm-1": 35, "speed_km_per_s": 3.4, "lifetime_ps": 210, "percent_of_heat": 3.0}, {"branch": 2, "at": "q = (0, 1/7, 0)", "equivalent_wavevectors": 2, "frequency_cm-1": 28, "speed_km_per_s": 3.6, "lifetime_ps": 300, "percent_of_heat": 2.9}, {"branch": 3, "at": "q = (1/9, 0, 1/5)", "equivalent_wavevectors": 4, "frequency_cm-1": 65, "speed_km_per_s": 6.4, "lifetime_ps": 58, "percent_of_heat": 2.9}], "heat_capacity_weighted_anharmonic_linewidth_percent_of_frequency": 1.4, "cubic_forces_at_classical_thermal_displacements_percent_of_harmonic": 17, "four_phonon_percent_of_heat_carrying_phonons_scattering": 5, "tunnelling_percent_of_conductivity": 2}, "ground_state": {"method": "r²SCAN+U", "program": "dft", "energy_above_hull_meV_per_atom": 42, "magnetic_order": "antiferromagnetic"}, "notes_on_the_results": {"notes": ["Those differ slightly, which adds to the error of any difference between the runs, and can by itself fail a check.", "The conductivity would be 5% higher without four-phonon scattering, and unchanged in the relaxation-time approximation.", "Our own correction for the longest sound waves, which phono3py's mesh samples poorly, gives 17% of the conductivity.", "The grains' walls are taken to scatter every phonon. The conductivity in grains includes 0.38 W/(m K) of tunnelling, which was calculated again with the walls' scattering added to the modes' widths. The values by axis within one grain include tunnelling.", "By the fitted force constants, the lowest optical mode at Γ is 104 cm⁻¹, with 72% of its kinetic energy on In and 21% on Co; and the lowest mode of the waves that double the cell, at q = (1/2, 0, 1/2), is 87 cm⁻¹, with 58% of its kinetic energy on In, 16% on Ga, 15% on O and 11% on Co. A mode can be low because its atoms are heavy, so these shares needn't show which atom is held most loosely.", "A separate calculation of its harmonic spectrum, by frozen waves, found no imaginary mode at its own wavevectors."]}, "run_times": {"this_property": ["Drawing of randomly displaced supercells: 3 s on 4 vCPUs (Intel Xeon).", "r²SCAN+U single point, 50 runs (spin-polarised): from 49 s (84 atoms, 2×2×2 k-mesh) to 23 min (84 atoms, 18 k-points) on 16 vCPUs, summing to 5.1 h.", "r²SCAN+U single point, with its SCF unconverged, 4 runs (spin-polarised): from 19 min (112 atoms, 4 k-points) to 2.0 h (140 atoms, 12 k-points) on 16 vCPUs, summing to 3.8 h.", "r²SCAN+U single point, 4 runs (spin-polarised): from 36 min (112 atoms, 4 k-points) to 78 min (140 atoms, 12 k-points) on 32 vCPUs, summing to 3.7 h.", "PBEsol+U single point, 2 runs (28 atoms, 36 k-points, spin-polarised): 29 to 32 s each on 4 vCPUs (Intel Xeon).", "PBEsol+U single point, 2 runs (28 atoms, spin-polarised): 23 s (144 k-points) and 40 s (192 k-points) on 16 vCPUs (Intel Xeon).", "PBEsol+U search for the lowest filling of the orbitals (28 atoms, 8 k-points, spin-polarised, light settings): 84 s on 4 vCPUs (Intel Xeon).", "PBEsol+U relaxation (28 atoms, 72 k-points, spin-polarised, 6 steps): 63 s on 16 vCPUs (Intel Xeon).", "PBEsol+U single point with band energies, 2 runs (28 atoms, 144 k-points, spin-polarised): 15 s (bands at 4 k-points) and 21 s (bands at 102 k-points) on 16 vCPUs.", "PBEsol+U DFPT permittivity and Born charges with their ground state (28 atoms, 72 k-points, 384-point k-mesh for the field's response in a reduced basis, spin-polarised): 13 min on 16 vCPUs (Intel Xeon).", "phono3py and FourPhonon, phonon Boltzmann transport with three-phonon scattering and randomly sampled four-phonon processes, after a fit of force constants to given forces (14 atoms, 630 three-phonon q-points): 4.7 min on 16 vCPUs (AMD EPYC).", "Together these used 266 vCPU-hours."]}}